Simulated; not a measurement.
{"formula": "TlInCl2", "space_group": "P4mm", "property": "effective masses", "method": {"name": "r²SCAN+rVV10 without spin–orbit coupling or phonons, as the bare bands' conductivity masses, averaged over each edge's carriers at 300 K", "program": "The DFT code and BoltzTraP2 26.3.1", "known_error": "Without spin–orbit coupling, masses in compounds of Tl, Pb, Bi, Po or At can be far off, and in our tests on two lead chalcogenides were about four times the measured ones or more."}, "notes": ["A carrier's mass is the harmonic mean over directions.", "The distance to the next band is the least at one k-point, among the states within 0.1 eV of the edge.", "Spin–orbit coupling on its heavy atoms can change the masses markedly.", "Coordinates of k are in the reciprocal axes of the conventional cell.", "The remaining notes are on the crystal's structure and ground state.", "Without spin–orbit coupling, the gap in r²SCAN+rVV10 of a halide of Tl or Pb is typically about 10% too narrow.", "With spin–orbit coupling a gap in r²SCAN+rVV10 is usually too narrow, so it needn't be nearer the real one than the gap without."], "caution": "The crystal's structure or ground state is in some doubt; see the notes after the results.", "structure": {"cell": {"a": 4.242, "c": 6.58}, "sites": [["Tl", "1a", 0, 0, 0], ["In", "1b", 0.5, 0.5, 0.4384], ["Cl", "1a", 0, 0, 0.5377], ["Cl", "1b", 0.5, 0.5, 0.854]], "relaxed_in": "r²SCAN+rVV10", "starting_structure": "a calculated one from the Alexandria database"}, "values": {"electron_mass_mₑ": 0.39, "electron_masses_by_direction_mₑ": {"in the ab plane": 0.36, "along c": 0.44}, "electron_density_of_states_mass_mₑ": 1.0, "effective_density_of_conduction_states_at_300_K_per_cm3": 2.6e+19, "conduction_bottom_at": "near k = (0.39, 0.01, 0.5)", "distance_to_the_next_conduction_band_eV": 0.44, "hole_mass_mₑ": 1.7, "hole_masses_by_direction_mₑ": {"in the ab plane": 2.2, "along c": 1.2}, "hole_density_of_states_mass_mₑ": 4.1, "effective_density_of_valence_states_at_300_K_per_cm3": 2.1e+20, "valence_top_at": "near k = (0.39, 0.01, 0.5)", "distance_to_the_next_valence_band_eV": 1.15}, "ground_state": {"method": "r²SCAN+rVV10", "program": "dft", "energy_above_hull_meV_per_atom": 47, "magnetic_order": "none"}, "notes_on_the_results": {"notes": ["The remaining notes are on the crystal's structure and ground state.", "The crystal's relaxation moved far from the starting structure.", "Another structure of this formula, one from Alexandria in space group Amm2, lies 21 meV per atom below the crystal."]}, "run_times": {"this_property": ["r²SCAN+rVV10 single point with band energies, 7 runs (4 atoms, 72 k-points): from 8 s (bands at 2 k-points) to 20 s (bands at 320 k-points) on 4 vCPUs (Intel Xeon), summing to 1.7 min.", "BoltzTraP2, band interpolation and Boltzmann transport (4 atoms, 3 bands, 739 irreducible k-points): 47 s on 4 vCPUs (AMD EPYC).", "Together these used 10 vCPU-minutes."]}}